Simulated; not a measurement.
{"formula": "Nb6VAl", "space_group": "Pm-3", "property": "magnetic moments under pressure", "method": {"name": "r²SCAN, from cells of slightly less and more volume with the shape and atoms relaxed, at 0 K", "program": "dft", "known_error": "In our tests of r²SCAN on three strongly magnetic metals, the net moment's fall with pressure was within 12% of the measured one in two of them, but three times too small in YFe₂, and in 29 crystals whose d ln m/d ln V was 1 or more, another meta-GGA found no magnetic order in half, and typically differed by a factor of two in the rest."}, "notes": ["The remaining notes are on the crystal's structure and ground state.", "r²SCAN can give a metal moments that are too large, or that the real one lacks, and can choose the wrong order."], "caution": "The crystal's structure or ground state is in some doubt; see the notes after the results.", "structure": {"cell": {"a": 5.175}, "sites": [["Nb", "6f", 0.2454, 0, 0.5], ["V", "1a", 0, 0, 0], ["Al", "1b", 0.5, 0.5, 0.5]], "relaxed_in": "r²SCAN", "starting_structure": "a calculated one from the Alexandria database"}, "values": {"log_moment_slope_with_log_volume": 4.35, "hydrostatic_bulk_modulus_GPa": 168}, "ground_state": {"method": "r²SCAN", "program": "dft", "energy_above_hull_meV_per_atom": 24, "magnetic_order": "ferromagnetic", "kind_of_order_is_decided_in_this_method": false}, "notes_on_the_results": {"notes": ["With 2% less and more volume (steps of 0.02 in ln V), and the shape and atoms relaxed, in the same magnetic order, the pressure changes by +3.50 and −3.22 GPa, which is a bulk modulus of 168 GPa.", "The integral of the spin density's size, which is 0.24 μB per atom, changes by −8.43% when squeezed and by +8.97% when stretched, so d ln m/d ln V is 4.35. The net moment changes by −0.077 and +0.080 μB per formula unit.", "The remaining notes are on the crystal's structure and ground state.", "The magnetic order is undecided, since the lowest states are too close to rank with confidence."]}, "run_times": {"this_property": ["r²SCAN relaxation in a fixed cell, 3 runs (8 atoms, 686 k-points, spin-polarised): from 12 s (1 step) to 24 s (3 steps) on 16 vCPUs (Intel Xeon), summing to 60 s."]}}